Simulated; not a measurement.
{"formula": "Na2Ti3O7", "space_group": "P2_1/m", "property": "the optical frequencies, with the atoms that move in each", "method": {"name": "lattice dynamics at Γ, starting from the crystal as relaxed in rev-vdW-DF2", "program": "VASP 6.6.1", "run_in": "rev-vdW-DF2", "as_run": ["VASP calculated the vibrations at Γ from displacements in rev-vdW-DF2, for the relaxed crystal."], "in_general": "The harmonic frequencies at the zone centre of the primitive cell are calculated in the ground state's own method and magnetic order, for a metal or an insulator. They leave out the longitudinal shift, anharmonicity and the rest of the zone, so they can't show that a crystal is stable. Against 15 or more crystals' measurements, r²SCAN's and HSE06's highest frequency was typically 2 or 3% off, more if soft. Our DFT code gives the force constants, or VASP the forces on displaced atoms, from which our own scripts take them. The scripts impose the crystal's symmetry and the acoustic sum rule, and find the modes."}, "notes": ["VASP calculated the vibrations at Γ from displacements in rev-vdW-DF2, for the relaxed crystal."], "values": {"lowest_optical_vibration_at_Γ_in_cm⁻¹": 73, "highest_vibration_at_Γ_without_the_longitudinal_shift_in_cm⁻¹": 883}, "structure": {"cell": {"a": 8.58, "b": 3.797, "c": 9.154, "beta": 101.78}, "sites": [["Na", "2e", -0.0011, 0.25, 0.1582], ["Na", "2e", 0.1824, 0.25, 0.5866], ["Ti", "2e", 0.5304, 0.25, 0.2798], ["Ti", "2e", 0.6473, 0.25, 0.9854], ["Ti", "2e", 0.7493, 0.25, 0.6766], ["O", "2e", 0.303, 0.25, 0.3163], ["O", "2e", 0.4146, 0.25, 0.0431], ["O", "2e", 0.5151, 0.25, 0.754], ["O", "2e", 0.6478, 0.25, 0.4632], ["O", "2e", 0.7192, 0.25, 0.1885], ["O", "2e", 0.8259, 0.25, 0.9093], ["O", "2e", 0.9442, 0.25, 0.6525]], "relaxed_in": "rev-vdW-DF2", "starting_structure": "a measured one from the Crystallography Open Database"}, "notes_on_the_results": {"notes": ["Optical vibrations at Γ in cm⁻¹, each with the element that has the largest share of its kinetic energy: 73 (90% Na), 73 (87% Na), 99 (37% Ti), 110 (62% Ti), 115 (57% Na), 115 (69% Na), 115 (89% Na), 117 (82% Na), 137 (68% Na), 148 (54% O), 150 (44% Na), 151 (56% O), 154 (68% Na), 166 (73% Ti), 167 (36% Ti), 188 (48% Na), 188 (68% Ti), 189 (61% Ti), 198 (55% Na), 212 (80% O), 214 (52% Na), 216 (84% O), 224 (47% Ti), 224 (39% Na), 227 (53% O), 243 (63% O), 245 (70% O), 250 (67% O), 250 (35% Ti), 266 (68% O), 271 (52% Ti), 273 (51% Ti), 274 (80% O), 277 (77% O), 280 (55% O), 285 (71% O), 288 (75% O), 300 (55% O), 305 (80% O), 307 (55% O), 322 (72% O), 334 (49% O), 338 (86% O), 371 (78% O), 372 (83% O), 383 (95% O), 395 (72% O), 423 (88% O), 431 (89% O), 449 (95% O), 459 (90% O), 466 (92% O), 466 (85% O), 480 (84% O), 503 (94% O), 531 (75% O), 542 (77% O), 557 (72% O), 560 (97% O), 601 (98% O), 625 (99% O), 647 (67% O), 664 (69% O), 695 (89% O), 720 (88% O), 796 (79% O), 817 (81% O), 861 (77% O), 883 (82% O). In a polar crystal these are the transverse frequencies.", "Each element's frequency in cm⁻¹, if one of its atoms moved in every primitive cell, all in step, with the other atoms held, as a root mean square over sites and directions: Na 167, Ti 342 and O 453. That leaves out the forces between an atom and its own copies, the nearest 3.8 Å away, so an atom that moved alone could be far faster. The root mean square of all the frequencies at Γ, with the three acoustic ones as zero, is 392 cm⁻¹."]}, "run_times": {"this_calculation": ["VASP, rev-vdW-DF2 forces in one displaced cell for Γ phonons, 48 runs (24 atoms, 36 k-points): 3.1 to 6.7 min each on 16 vCPUs, summing to 3.7 h."]}}